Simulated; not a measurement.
{"series": "A molecule breaks one of a surface atom's bonds (the etchant: H₂O; the proton's relay: none; the surface: β-Si₃N₄(0001) with 6.0 OH and 6.0 NH per nm²; the site: 1; the atom's end groups at first: F; the kind of bond: one to the solid; the earlier steps' gas: HF)", "what_changes": "the number of earlier steps on that atom, and where an atom has unlike bonds the one that breaks", "about": "These values are gathered from the members' own records, and the series may have further members that aren't given here. A pair of members is compared in the methods that have both. The methods disagree on it if two put it in opposite orders, each by more than any stated margin, and it's otherwise too close to tell if one is within that margin. Signs are counted likewise. A percentage is null where the mean size is within the margin. Agreement between methods doesn't show that they're right.", "quantities": [{"quantity": "the barrier from the lowest earlier minimum on the surface to the saddle, in eV", "methods_and_checks": [{"for": ["0, (*N)₂(*NH)SiF, bond to *N (a back bond)", "0, (*N)₂(*NH)SiF, bond to *NH (a back bond)", "2, (*N)SiF₃, bond to *N (a back bond)"], "about": "Plane-wave PAW DFT on slabs in VASP 6.6.1, with no zero-point terms. A learned potential proposed the structures, r²SCAN+rVV10 converged them, and any other method is a single point on those. Where 17 saddles from the same search were set against experiments, mostly for small molecules on silicon and metals, r²SCAN+rVV10's energy from the gas was off by 0.38 eV on average (70% of their mean size), and too low in 16. Against seven measured activation energies of eliminations from silanes, halodisilanes and germanes in the gas, r²SCAN+rVV10 with zero-point terms was off by 0.18 eV on average (8%), and missed our mark on the changes between like reactions (0.28 eV off, or about 100% of their mean size). On those molecules ωB97M-V (7%) and CCSD(T) (5%) met our marks. The highest step of one atom's removal didn't predict the measured activation energies of eight whole etches of Si and SiO₂, and missed our mark. Three of those, all by halogens or their atoms, had a stage for which no path to a stable product was found, and the other five were off by 0.8 eV on average (about 80%). These checks, and any counts of repeated searches, are from calculations in our DFT code, another code. The quickest 26 of 28 steps that were searched afresh in both codes had the same sort of outcome, though in one a search found only a part of the path. Their r²SCAN+rVV10 barriers and other energies differed by a mean 0.018 eV (under 2%), and by at most 0.05 eV but for two reaction energies (0.13 and 0.28 eV), whose searches probably found different products. The other 2 weren't compared. RPBE has no dispersion term, so can put a state that dispersion binds, as it does a large adsorbed molecule, far too high. The methods' agreement is therefore also counted without it. A value “on a cluster” is a hybrid's on the slab, corrected to the named method on a cluster that is cut from it, and so isn't independent of that hybrid's."}, {"for": ["1, (*N)₂SiF₂, bond to *N (a back bond)"], "about": "Plane-wave PAW DFT on slabs in VASP 6.6.1, with no zero-point terms. A learned potential proposed the structures, r²SCAN+rVV10 converged them, and any other method is a single point on those. Where 17 saddles from the same search were set against experiments, mostly for small molecules on silicon and metals, r²SCAN+rVV10's energy from the gas was off by 0.38 eV on average (70% of their mean size), and too low in 16. Against seven measured activation energies of eliminations from silanes, halodisilanes and germanes in the gas, r²SCAN+rVV10 with zero-point terms was off by 0.18 eV on average (8%), and missed our mark on the changes between like reactions (0.28 eV off, or about 100% of their mean size). On those molecules ωB97M-V (7%) and CCSD(T) (5%) met our marks. The highest step of one atom's removal didn't predict the measured activation energies of eight whole etches of Si and SiO₂, and missed our mark. Three of those, all by halogens or their atoms, had a stage for which no path to a stable product was found, and the other five were off by 0.8 eV on average (about 80%). These checks, and any counts of repeated searches, are from calculations in our DFT code, another code. The quickest 26 of 28 steps that were searched afresh in both codes had the same sort of outcome, though in one a search found only a part of the path. Their r²SCAN+rVV10 barriers and other energies differed by a mean 0.018 eV (under 2%), and by at most 0.05 eV but for two reaction energies (0.13 and 0.28 eV), whose searches probably found different products. The other 2 weren't compared. RPBE has no dispersion term, so can put a state that dispersion binds, as it does a large adsorbed molecule, far too high. The methods' agreement is therefore also counted without it."}], "members": [{"member": "0, (*N)₂(*NH)SiF, bond to *N (a back bond)", "note": "Only a later part of the step has a saddle."}, {"member": "0, (*N)₂(*NH)SiF, bond to *NH (a back bond)", "note": "Its own record lists a doubt. The bond may stay as a dative one, so this is an addition across it.", "r²SCAN+rVV10": 1.86, "CCSD(T) on a cluster": 2.05, "HSE06-D3(BJ)": 1.92, "rev-vdW-DF2": 1.78, "RPBE": 2.15, "ωB97M-V on a cluster": 1.98}, {"member": "1, (*N)₂SiF₂, bond to *N (a back bond)", "note": "Its own record lists a doubt.", "r²SCAN+rVV10": 1.03, "HSE06-D3(BJ)": 1.14, "rev-vdW-DF2": 1.04, "RPBE": 1.36}, {"member": "2, (*N)SiF₃, bond to *N (a back bond)", "note": "Its own record lists a doubt.", "r²SCAN+rVV10": 1.44, "CCSD(T) on a cluster": 1.71, "HSE06-D3(BJ)": 1.55, "rev-vdW-DF2": 1.41, "RPBE": 1.61, "ωB97M-V on a cluster": 1.63}], "agreement": {"margin": 0.03, "all methods but CCSD(T) on a cluster and RPBE and ωB97M-V on a cluster": {"on_each_member's_sign": {"agree": 3, "disagree": 0}, "on_each_pair's_order": {"agree": 3, "disagree": 0}}, "all methods": {"on_each_member's_sign": {"agree": 3, "disagree": 0}, "on_each_pair's_order": {"agree": 3, "disagree": 0}}, "HSE06-D3(BJ) against r²SCAN+rVV10": {"on_each_member's_sign": {"agree": 3, "disagree": 0}, "on_each_pair's_order": {"agree": 3, "disagree": 0}, "mean_difference": 0.0933, "mean_absolute_difference_as_percent_of_the_mean_size": 6.5, "mean_absolute_difference_in_changes_between_members_as_percent_of_their_mean_size": 6.0}, "rev-vdW-DF2 against r²SCAN+rVV10": {"on_each_member's_sign": {"agree": 3, "disagree": 0}, "on_each_pair's_order": {"agree": 3, "disagree": 0}, "mean_difference": -0.0333, "mean_absolute_difference_as_percent_of_the_mean_size": 2.8, "mean_absolute_difference_in_changes_between_members_as_percent_of_their_mean_size": 10.8}, "RPBE against r²SCAN+rVV10": {"on_each_member's_sign": {"agree": 3, "disagree": 0}, "on_each_pair's_order": {"agree": 3, "disagree": 0}, "mean_difference": 0.263, "mean_absolute_difference_as_percent_of_the_mean_size": 18.2, "mean_absolute_difference_in_changes_between_members_as_percent_of_their_mean_size": 19.3}, "CCSD(T) on a cluster against r²SCAN+rVV10": {"on_each_member's_sign": {"agree": 2, "disagree": 0}, "on_each_pair's_order": {"agree": 1, "disagree": 0}, "mean_difference": 0.23, "mean_absolute_difference_as_percent_of_the_mean_size": 13.9, "mean_absolute_difference_in_changes_between_members_as_percent_of_their_mean_size": 19.0}, "ωB97M-V on a cluster against r²SCAN+rVV10": {"on_each_member's_sign": {"agree": 2, "disagree": 0}, "on_each_pair's_order": {"agree": 1, "disagree": 0}, "mean_difference": 0.155, "mean_absolute_difference_as_percent_of_the_mean_size": 9.4, "mean_absolute_difference_in_changes_between_members_as_percent_of_their_mean_size": 16.7}}}, {"quantity": "the largest rise on the whole way from the reactants to the products, any desorption included, in eV", "methods_and_checks": [{"for": ["0, (*N)₂(*NH)SiF, bond to *N (a back bond)", "0, (*N)₂(*NH)SiF, bond to *NH (a back bond)", "2, (*N)SiF₃, bond to *N (a back bond)"], "about": "Plane-wave PAW DFT on slabs in VASP 6.6.1, with no zero-point terms. A learned potential proposed the structures, r²SCAN+rVV10 converged them, and any other method is a single point on those. Where 17 saddles from the same search were set against experiments, mostly for small molecules on silicon and metals, r²SCAN+rVV10's energy from the gas was off by 0.38 eV on average (70% of their mean size), and too low in 16. Against seven measured activation energies of eliminations from silanes, halodisilanes and germanes in the gas, r²SCAN+rVV10 with zero-point terms was off by 0.18 eV on average (8%), and missed our mark on the changes between like reactions (0.28 eV off, or about 100% of their mean size). On those molecules ωB97M-V (7%) and CCSD(T) (5%) met our marks. The highest step of one atom's removal didn't predict the measured activation energies of eight whole etches of Si and SiO₂, and missed our mark. Three of those, all by halogens or their atoms, had a stage for which no path to a stable product was found, and the other five were off by 0.8 eV on average (about 80%). These checks, and any counts of repeated searches, are from calculations in our DFT code, another code. The quickest 26 of 28 steps that were searched afresh in both codes had the same sort of outcome, though in one a search found only a part of the path. Their r²SCAN+rVV10 barriers and other energies differed by a mean 0.018 eV (under 2%), and by at most 0.05 eV but for two reaction energies (0.13 and 0.28 eV), whose searches probably found different products. The other 2 weren't compared. RPBE has no dispersion term, so can put a state that dispersion binds, as it does a large adsorbed molecule, far too high. The methods' agreement is therefore also counted without it. A value “on a cluster” is a hybrid's on the slab, corrected to the named method on a cluster that is cut from it, and so isn't independent of that hybrid's."}, {"for": ["1, (*N)₂SiF₂, bond to *N (a back bond)"], "about": "Plane-wave PAW DFT on slabs in VASP 6.6.1, with no zero-point terms. A learned potential proposed the structures, r²SCAN+rVV10 converged them, and any other method is a single point on those. Where 17 saddles from the same search were set against experiments, mostly for small molecules on silicon and metals, r²SCAN+rVV10's energy from the gas was off by 0.38 eV on average (70% of their mean size), and too low in 16. Against seven measured activation energies of eliminations from silanes, halodisilanes and germanes in the gas, r²SCAN+rVV10 with zero-point terms was off by 0.18 eV on average (8%), and missed our mark on the changes between like reactions (0.28 eV off, or about 100% of their mean size). On those molecules ωB97M-V (7%) and CCSD(T) (5%) met our marks. The highest step of one atom's removal didn't predict the measured activation energies of eight whole etches of Si and SiO₂, and missed our mark. Three of those, all by halogens or their atoms, had a stage for which no path to a stable product was found, and the other five were off by 0.8 eV on average (about 80%). These checks, and any counts of repeated searches, are from calculations in our DFT code, another code. The quickest 26 of 28 steps that were searched afresh in both codes had the same sort of outcome, though in one a search found only a part of the path. Their r²SCAN+rVV10 barriers and other energies differed by a mean 0.018 eV (under 2%), and by at most 0.05 eV but for two reaction energies (0.13 and 0.28 eV), whose searches probably found different products. The other 2 weren't compared. RPBE has no dispersion term, so can put a state that dispersion binds, as it does a large adsorbed molecule, far too high. The methods' agreement is therefore also counted without it."}], "members": [{"member": "0, (*N)₂(*NH)SiF, bond to *N (a back bond)", "note": "Only a later part of the step has a saddle."}, {"member": "0, (*N)₂(*NH)SiF, bond to *NH (a back bond)", "note": "Its own record lists a doubt. The bond may stay as a dative one, so this is an addition across it.", "r²SCAN+rVV10": 1.86, "CCSD(T) on a cluster": 2.05, "HSE06-D3(BJ)": 1.92, "rev-vdW-DF2": 1.78, "RPBE": 2.15, "ωB97M-V on a cluster": 1.98}, {"member": "1, (*N)₂SiF₂, bond to *N (a back bond)", "note": "Its own record lists a doubt.", "r²SCAN+rVV10": 1.03, "HSE06-D3(BJ)": 1.14, "rev-vdW-DF2": 1.04, "RPBE": 1.36}, {"member": "2, (*N)SiF₃, bond to *N (a back bond)", "note": "Its own record lists a doubt.", "r²SCAN+rVV10": 1.44, "CCSD(T) on a cluster": 1.71, "HSE06-D3(BJ)": 1.55, "rev-vdW-DF2": 1.41, "RPBE": 1.61, "ωB97M-V on a cluster": 1.63}], "agreement": {"margin": 0.03, "all methods but CCSD(T) on a cluster and RPBE and ωB97M-V on a cluster": {"on_each_member's_sign": {"agree": 3, "disagree": 0}, "on_each_pair's_order": {"agree": 3, "disagree": 0}}, "all methods": {"on_each_member's_sign": {"agree": 3, "disagree": 0}, "on_each_pair's_order": {"agree": 3, "disagree": 0}}, "HSE06-D3(BJ) against r²SCAN+rVV10": {"on_each_member's_sign": {"agree": 3, "disagree": 0}, "on_each_pair's_order": {"agree": 3, "disagree": 0}, "mean_difference": 0.0933, "mean_absolute_difference_as_percent_of_the_mean_size": 6.5, "mean_absolute_difference_in_changes_between_members_as_percent_of_their_mean_size": 6.0}, "rev-vdW-DF2 against r²SCAN+rVV10": {"on_each_member's_sign": {"agree": 3, "disagree": 0}, "on_each_pair's_order": {"agree": 3, "disagree": 0}, "mean_difference": -0.0333, "mean_absolute_difference_as_percent_of_the_mean_size": 2.8, "mean_absolute_difference_in_changes_between_members_as_percent_of_their_mean_size": 10.8}, "RPBE against r²SCAN+rVV10": {"on_each_member's_sign": {"agree": 3, "disagree": 0}, "on_each_pair's_order": {"agree": 3, "disagree": 0}, "mean_difference": 0.263, "mean_absolute_difference_as_percent_of_the_mean_size": 18.2, "mean_absolute_difference_in_changes_between_members_as_percent_of_their_mean_size": 19.3}, "CCSD(T) on a cluster against r²SCAN+rVV10": {"on_each_member's_sign": {"agree": 2, "disagree": 0}, "on_each_pair's_order": {"agree": 1, "disagree": 0}, "mean_difference": 0.23, "mean_absolute_difference_as_percent_of_the_mean_size": 13.9, "mean_absolute_difference_in_changes_between_members_as_percent_of_their_mean_size": 19.0}, "ωB97M-V on a cluster against r²SCAN+rVV10": {"on_each_member's_sign": {"agree": 2, "disagree": 0}, "on_each_pair's_order": {"agree": 1, "disagree": 0}, "mean_difference": 0.155, "mean_absolute_difference_as_percent_of_the_mean_size": 9.4, "mean_absolute_difference_in_changes_between_members_as_percent_of_their_mean_size": 16.7}}}, {"quantity": "the saddle's energy from the gas, in eV", "methods_and_checks": [{"for": ["0, (*N)₂(*NH)SiF, bond to *N (a back bond)", "0, (*N)₂(*NH)SiF, bond to *NH (a back bond)", "2, (*N)SiF₃, bond to *N (a back bond)"], "about": "Plane-wave PAW DFT on slabs in VASP 6.6.1, with no zero-point terms. A learned potential proposed the structures, r²SCAN+rVV10 converged them, and any other method is a single point on those. Where 17 saddles from the same search were set against experiments, mostly for small molecules on silicon and metals, r²SCAN+rVV10's energy from the gas was off by 0.38 eV on average (70% of their mean size), and too low in 16. Against seven measured activation energies of eliminations from silanes, halodisilanes and germanes in the gas, r²SCAN+rVV10 with zero-point terms was off by 0.18 eV on average (8%), and missed our mark on the changes between like reactions (0.28 eV off, or about 100% of their mean size). On those molecules ωB97M-V (7%) and CCSD(T) (5%) met our marks. The highest step of one atom's removal didn't predict the measured activation energies of eight whole etches of Si and SiO₂, and missed our mark. Three of those, all by halogens or their atoms, had a stage for which no path to a stable product was found, and the other five were off by 0.8 eV on average (about 80%). These checks, and any counts of repeated searches, are from calculations in our DFT code, another code. The quickest 26 of 28 steps that were searched afresh in both codes had the same sort of outcome, though in one a search found only a part of the path. Their r²SCAN+rVV10 barriers and other energies differed by a mean 0.018 eV (under 2%), and by at most 0.05 eV but for two reaction energies (0.13 and 0.28 eV), whose searches probably found different products. The other 2 weren't compared. RPBE has no dispersion term, so can put a state that dispersion binds, as it does a large adsorbed molecule, far too high. The methods' agreement is therefore also counted without it. A value “on a cluster” is a hybrid's on the slab, corrected to the named method on a cluster that is cut from it, and so isn't independent of that hybrid's."}, {"for": ["1, (*N)₂SiF₂, bond to *N (a back bond)"], "about": "Plane-wave PAW DFT on slabs in VASP 6.6.1, with no zero-point terms. A learned potential proposed the structures, r²SCAN+rVV10 converged them, and any other method is a single point on those. Where 17 saddles from the same search were set against experiments, mostly for small molecules on silicon and metals, r²SCAN+rVV10's energy from the gas was off by 0.38 eV on average (70% of their mean size), and too low in 16. Against seven measured activation energies of eliminations from silanes, halodisilanes and germanes in the gas, r²SCAN+rVV10 with zero-point terms was off by 0.18 eV on average (8%), and missed our mark on the changes between like reactions (0.28 eV off, or about 100% of their mean size). On those molecules ωB97M-V (7%) and CCSD(T) (5%) met our marks. The highest step of one atom's removal didn't predict the measured activation energies of eight whole etches of Si and SiO₂, and missed our mark. Three of those, all by halogens or their atoms, had a stage for which no path to a stable product was found, and the other five were off by 0.8 eV on average (about 80%). These checks, and any counts of repeated searches, are from calculations in our DFT code, another code. The quickest 26 of 28 steps that were searched afresh in both codes had the same sort of outcome, though in one a search found only a part of the path. Their r²SCAN+rVV10 barriers and other energies differed by a mean 0.018 eV (under 2%), and by at most 0.05 eV but for two reaction energies (0.13 and 0.28 eV), whose searches probably found different products. The other 2 weren't compared. RPBE has no dispersion term, so can put a state that dispersion binds, as it does a large adsorbed molecule, far too high. The methods' agreement is therefore also counted without it."}], "members": [{"member": "0, (*N)₂(*NH)SiF, bond to *N (a back bond)", "note": "Only a later part of the step has a saddle."}, {"member": "0, (*N)₂(*NH)SiF, bond to *NH (a back bond)", "note": "Its own record lists a doubt. The bond may stay as a dative one, so this is an addition across it.", "r²SCAN+rVV10": 1.24, "CCSD(T) on a cluster": 1.52, "HSE06-D3(BJ)": 1.37, "rev-vdW-DF2": 1.24, "RPBE": 1.97, "ωB97M-V on a cluster": 1.44}, {"member": "1, (*N)₂SiF₂, bond to *N (a back bond)", "note": "Its own record lists a doubt.", "r²SCAN+rVV10": 0.18, "HSE06-D3(BJ)": 0.36, "rev-vdW-DF2": 0.25, "RPBE": 0.91}, {"member": "2, (*N)SiF₃, bond to *N (a back bond)", "note": "Its own record lists a doubt.", "r²SCAN+rVV10": 0.81, "CCSD(T) on a cluster": 1.16, "HSE06-D3(BJ)": 0.99, "rev-vdW-DF2": 0.84, "RPBE": 1.46, "ωB97M-V on a cluster": 1.07}], "agreement": {"margin": 0.03, "all methods but CCSD(T) on a cluster and RPBE and ωB97M-V on a cluster": {"on_each_member's_sign": {"agree": 3, "disagree": 0}, "on_each_pair's_order": {"agree": 3, "disagree": 0}}, "all methods": {"on_each_member's_sign": {"agree": 3, "disagree": 0}, "on_each_pair's_order": {"agree": 3, "disagree": 0}}, "HSE06-D3(BJ) against r²SCAN+rVV10": {"on_each_member's_sign": {"agree": 3, "disagree": 0}, "on_each_pair's_order": {"agree": 3, "disagree": 0}, "mean_difference": 0.163, "mean_absolute_difference_as_percent_of_the_mean_size": 22.0, "mean_absolute_difference_in_changes_between_members_as_percent_of_their_mean_size": 4.7}, "rev-vdW-DF2 against r²SCAN+rVV10": {"on_each_member's_sign": {"agree": 3, "disagree": 0}, "on_each_pair's_order": {"agree": 3, "disagree": 0}, "mean_difference": 0.0333, "mean_absolute_difference_as_percent_of_the_mean_size": 4.5, "mean_absolute_difference_in_changes_between_members_as_percent_of_their_mean_size": 6.6}, "RPBE against r²SCAN+rVV10": {"on_each_member's_sign": {"agree": 3, "disagree": 0}, "on_each_pair's_order": {"agree": 3, "disagree": 0}, "mean_difference": 0.703, "mean_absolute_difference_as_percent_of_the_mean_size": 94.6, "mean_absolute_difference_in_changes_between_members_as_percent_of_their_mean_size": 7.5}, "CCSD(T) on a cluster against r²SCAN+rVV10": {"on_each_member's_sign": {"agree": 2, "disagree": 0}, "on_each_pair's_order": {"agree": 1, "disagree": 0}, "mean_difference": 0.315, "mean_absolute_difference_as_percent_of_the_mean_size": 30.7, "mean_absolute_difference_in_changes_between_members_as_percent_of_their_mean_size": 16.3}, "ωB97M-V on a cluster against r²SCAN+rVV10": {"on_each_member's_sign": {"agree": 2, "disagree": 0}, "on_each_pair's_order": {"agree": 1, "disagree": 0}, "mean_difference": 0.23, "mean_absolute_difference_as_percent_of_the_mean_size": 22.4, "mean_absolute_difference_in_changes_between_members_as_percent_of_their_mean_size": 14.0}}}, {"quantity": "the adsorption energy, in eV", "methods_and_checks": [{"for": ["0, (*N)₂(*NH)SiF, bond to *N (a back bond)", "0, (*N)₂(*NH)SiF, bond to *NH (a back bond)", "2, (*N)SiF₃, bond to *N (a back bond)"], "about": "Plane-wave PAW DFT on slabs in VASP 6.6.1, with no zero-point terms. A learned potential proposed the structures, r²SCAN+rVV10 converged them, and any other method is a single point on those. Where 17 saddles from the same search were set against experiments, mostly for small molecules on silicon and metals, r²SCAN+rVV10's energy from the gas was off by 0.38 eV on average (70% of their mean size), and too low in 16. Against seven measured activation energies of eliminations from silanes, halodisilanes and germanes in the gas, r²SCAN+rVV10 with zero-point terms was off by 0.18 eV on average (8%), and missed our mark on the changes between like reactions (0.28 eV off, or about 100% of their mean size). On those molecules ωB97M-V (7%) and CCSD(T) (5%) met our marks. The highest step of one atom's removal didn't predict the measured activation energies of eight whole etches of Si and SiO₂, and missed our mark. Three of those, all by halogens or their atoms, had a stage for which no path to a stable product was found, and the other five were off by 0.8 eV on average (about 80%). These checks, and any counts of repeated searches, are from calculations in our DFT code, another code. The quickest 26 of 28 steps that were searched afresh in both codes had the same sort of outcome, though in one a search found only a part of the path. Their r²SCAN+rVV10 barriers and other energies differed by a mean 0.018 eV (under 2%), and by at most 0.05 eV but for two reaction energies (0.13 and 0.28 eV), whose searches probably found different products. The other 2 weren't compared. RPBE has no dispersion term, so can put a state that dispersion binds, as it does a large adsorbed molecule, far too high. The methods' agreement is therefore also counted without it. A value “on a cluster” is a hybrid's on the slab, corrected to the named method on a cluster that is cut from it, and so isn't independent of that hybrid's."}, {"for": ["1, (*N)₂SiF₂, bond to *N (a back bond)"], "about": "Plane-wave PAW DFT on slabs in VASP 6.6.1, with no zero-point terms. A learned potential proposed the structures, r²SCAN+rVV10 converged them, and any other method is a single point on those. Where 17 saddles from the same search were set against experiments, mostly for small molecules on silicon and metals, r²SCAN+rVV10's energy from the gas was off by 0.38 eV on average (70% of their mean size), and too low in 16. Against seven measured activation energies of eliminations from silanes, halodisilanes and germanes in the gas, r²SCAN+rVV10 with zero-point terms was off by 0.18 eV on average (8%), and missed our mark on the changes between like reactions (0.28 eV off, or about 100% of their mean size). On those molecules ωB97M-V (7%) and CCSD(T) (5%) met our marks. The highest step of one atom's removal didn't predict the measured activation energies of eight whole etches of Si and SiO₂, and missed our mark. Three of those, all by halogens or their atoms, had a stage for which no path to a stable product was found, and the other five were off by 0.8 eV on average (about 80%). These checks, and any counts of repeated searches, are from calculations in our DFT code, another code. The quickest 26 of 28 steps that were searched afresh in both codes had the same sort of outcome, though in one a search found only a part of the path. Their r²SCAN+rVV10 barriers and other energies differed by a mean 0.018 eV (under 2%), and by at most 0.05 eV but for two reaction energies (0.13 and 0.28 eV), whose searches probably found different products. The other 2 weren't compared. RPBE has no dispersion term, so can put a state that dispersion binds, as it does a large adsorbed molecule, far too high. The methods' agreement is therefore also counted without it."}], "members": [{"member": "0, (*N)₂(*NH)SiF, bond to *N (a back bond)", "note": "Its own record lists a doubt. Its path starts with one bond already parted, for which no saddle was located.", "r²SCAN+rVV10": -0.58, "CCSD(T) on a cluster": -0.51, "HSE06-D3(BJ)": -0.53, "rev-vdW-DF2": -0.52, "RPBE": -0.17, "ωB97M-V on a cluster": -0.52}, {"member": "0, (*N)₂(*NH)SiF, bond to *NH (a back bond)", "note": "Its own record lists a doubt. The bond may stay as a dative one, so this is an addition across it.", "r²SCAN+rVV10": -0.61, "CCSD(T) on a cluster": -0.53, "HSE06-D3(BJ)": -0.55, "rev-vdW-DF2": -0.54, "RPBE": -0.18, "ωB97M-V on a cluster": -0.54}, {"member": "1, (*N)₂SiF₂, bond to *N (a back bond)", "note": "Its own record lists a doubt.", "r²SCAN+rVV10": -0.85, "HSE06-D3(BJ)": -0.78, "rev-vdW-DF2": -0.79, "RPBE": -0.44}, {"member": "2, (*N)SiF₃, bond to *N (a back bond)", "note": "Its own record lists a doubt.", "r²SCAN+rVV10": -0.63, "CCSD(T) on a cluster": -0.55, "HSE06-D3(BJ)": -0.56, "rev-vdW-DF2": -0.57, "RPBE": -0.15, "ωB97M-V on a cluster": -0.56}], "agreement": {"margin": 0.03, "all methods but CCSD(T) on a cluster and RPBE and ωB97M-V on a cluster": {"on_each_member's_sign": {"agree": 4, "disagree": 0}, "on_each_pair's_order": {"agree": 3, "disagree": 0, "too_close_to_tell": 3}}, "all methods": {"on_each_member's_sign": {"agree": 4, "disagree": 0}, "on_each_pair's_order": {"agree": 3, "disagree": 0, "too_close_to_tell": 3}}, "HSE06-D3(BJ) against r²SCAN+rVV10": {"on_each_member's_sign": {"agree": 4, "disagree": 0}, "on_each_pair's_order": {"agree": 3, "disagree": 0, "too_close_to_tell": 3}, "mean_difference": 0.0625, "mean_absolute_difference_as_percent_of_the_mean_size": 9.4, "mean_absolute_difference_in_changes_between_members_as_percent_of_their_mean_size": 8.4}, "rev-vdW-DF2 against r²SCAN+rVV10": {"on_each_member's_sign": {"agree": 4, "disagree": 0}, "on_each_pair's_order": {"agree": 4, "disagree": 0, "too_close_to_tell": 2}, "mean_difference": 0.0625, "mean_absolute_difference_as_percent_of_the_mean_size": 9.4, "mean_absolute_difference_in_changes_between_members_as_percent_of_their_mean_size": 3.6}, "RPBE against r²SCAN+rVV10": {"on_each_member's_sign": {"agree": 4, "disagree": 0}, "on_each_pair's_order": {"agree": 3, "disagree": 0, "too_close_to_tell": 3}, "mean_difference": 0.432, "mean_absolute_difference_as_percent_of_the_mean_size": 64.8, "mean_absolute_difference_in_changes_between_members_as_percent_of_their_mean_size": 27.7}, "CCSD(T) on a cluster against r²SCAN+rVV10": {"on_each_member's_sign": {"agree": 3, "disagree": 0}, "on_each_pair's_order": {"agree": 1, "disagree": 0, "too_close_to_tell": 2}, "mean_difference": 0.0767, "mean_absolute_difference_as_percent_of_the_mean_size": 12.6, "mean_absolute_difference_in_changes_between_members_as_percent_of_their_mean_size": 20.0}, "ωB97M-V on a cluster against r²SCAN+rVV10": {"on_each_member's_sign": {"agree": 3, "disagree": 0}, "on_each_pair's_order": {"agree": 1, "disagree": 0, "too_close_to_tell": 2}, "mean_difference": 0.0667, "mean_absolute_difference_as_percent_of_the_mean_size": 11.0, "mean_absolute_difference_in_changes_between_members_as_percent_of_their_mean_size": 20.0}}}, {"quantity": "the reaction energy, in eV", "methods_and_checks": [{"for": ["0, (*N)₂(*NH)SiF, bond to *N (a back bond)", "0, (*N)₂(*NH)SiF, bond to *NH (a back bond)", "2, (*N)SiF₃, bond to *N (a back bond)"], "about": "Plane-wave PAW DFT on slabs in VASP 6.6.1, with no zero-point terms. A learned potential proposed the structures, r²SCAN+rVV10 converged them, and any other method is a single point on those. Where 17 saddles from the same search were set against experiments, mostly for small molecules on silicon and metals, r²SCAN+rVV10's energy from the gas was off by 0.38 eV on average (70% of their mean size), and too low in 16. Against seven measured activation energies of eliminations from silanes, halodisilanes and germanes in the gas, r²SCAN+rVV10 with zero-point terms was off by 0.18 eV on average (8%), and missed our mark on the changes between like reactions (0.28 eV off, or about 100% of their mean size). On those molecules ωB97M-V (7%) and CCSD(T) (5%) met our marks. The highest step of one atom's removal didn't predict the measured activation energies of eight whole etches of Si and SiO₂, and missed our mark. Three of those, all by halogens or their atoms, had a stage for which no path to a stable product was found, and the other five were off by 0.8 eV on average (about 80%). These checks, and any counts of repeated searches, are from calculations in our DFT code, another code. The quickest 26 of 28 steps that were searched afresh in both codes had the same sort of outcome, though in one a search found only a part of the path. Their r²SCAN+rVV10 barriers and other energies differed by a mean 0.018 eV (under 2%), and by at most 0.05 eV but for two reaction energies (0.13 and 0.28 eV), whose searches probably found different products. The other 2 weren't compared. RPBE has no dispersion term, so can put a state that dispersion binds, as it does a large adsorbed molecule, far too high. The methods' agreement is therefore also counted without it. A value “on a cluster” is a hybrid's on the slab, corrected to the named method on a cluster that is cut from it, and so isn't independent of that hybrid's."}, {"for": ["1, (*N)₂SiF₂, bond to *N (a back bond)"], "about": "Plane-wave PAW DFT on slabs in VASP 6.6.1, with no zero-point terms. A learned potential proposed the structures, r²SCAN+rVV10 converged them, and any other method is a single point on those. Where 17 saddles from the same search were set against experiments, mostly for small molecules on silicon and metals, r²SCAN+rVV10's energy from the gas was off by 0.38 eV on average (70% of their mean size), and too low in 16. Against seven measured activation energies of eliminations from silanes, halodisilanes and germanes in the gas, r²SCAN+rVV10 with zero-point terms was off by 0.18 eV on average (8%), and missed our mark on the changes between like reactions (0.28 eV off, or about 100% of their mean size). On those molecules ωB97M-V (7%) and CCSD(T) (5%) met our marks. The highest step of one atom's removal didn't predict the measured activation energies of eight whole etches of Si and SiO₂, and missed our mark. Three of those, all by halogens or their atoms, had a stage for which no path to a stable product was found, and the other five were off by 0.8 eV on average (about 80%). These checks, and any counts of repeated searches, are from calculations in our DFT code, another code. The quickest 26 of 28 steps that were searched afresh in both codes had the same sort of outcome, though in one a search found only a part of the path. Their r²SCAN+rVV10 barriers and other energies differed by a mean 0.018 eV (under 2%), and by at most 0.05 eV but for two reaction energies (0.13 and 0.28 eV), whose searches probably found different products. The other 2 weren't compared. RPBE has no dispersion term, so can put a state that dispersion binds, as it does a large adsorbed molecule, far too high. The methods' agreement is therefore also counted without it."}], "members": [{"member": "0, (*N)₂(*NH)SiF, bond to *N (a back bond)", "note": "Its own record lists a doubt. It's to the lowest product found, which is at another bond or site than the path. The path's own is +0.37 eV in r²SCAN+rVV10. ", "r²SCAN+rVV10": -0.05, "HSE06-D3(BJ)": 0.09, "rev-vdW-DF2": 0.06, "RPBE": 0.46}, {"member": "0, (*N)₂(*NH)SiF, bond to *NH (a back bond)", "note": "Its own record lists a doubt. The bond may stay as a dative one, so this is an addition across it.", "r²SCAN+rVV10": 0.54, "CCSD(T) on a cluster": 0.7, "HSE06-D3(BJ)": 0.67, "rev-vdW-DF2": 0.57, "RPBE": 1.26, "ωB97M-V on a cluster": 0.65}, {"member": "1, (*N)₂SiF₂, bond to *N (a back bond)", "note": "Its own record lists a doubt. It's to the lowest product found, which is at another bond or site than the path. The path's own is -0.11 eV in r²SCAN+rVV10. The lowest product also has Si85–N99 parted, which its energy includes.", "r²SCAN+rVV10": -1.52, "HSE06-D3(BJ)": -1.32, "rev-vdW-DF2": -1.34, "RPBE": -1.29}, {"member": "2, (*N)SiF₃, bond to *N (a back bond)", "note": "Its own record lists a doubt.", "r²SCAN+rVV10": -0.37, "CCSD(T) on a cluster": -0.36, "HSE06-D3(BJ)": -0.33, "rev-vdW-DF2": -0.38, "RPBE": -0.79, "ωB97M-V on a cluster": -0.34}], "agreement": {"margin": 0.03, "all methods but RPBE and CCSD(T) on a cluster and ωB97M-V on a cluster": {"on_each_member's_sign": {"agree": 3, "disagree": 1}, "on_each_pair's_order": {"agree": 6, "disagree": 0}}, "all methods": {"on_each_member's_sign": {"agree": 3, "disagree": 1}, "on_each_pair's_order": {"agree": 6, "disagree": 0}}, "HSE06-D3(BJ) against r²SCAN+rVV10": {"on_each_member's_sign": {"agree": 3, "disagree": 1}, "on_each_pair's_order": {"agree": 6, "disagree": 0}, "mean_difference": 0.128, "mean_absolute_difference_as_percent_of_the_mean_size": 20.6, "mean_absolute_difference_in_changes_between_members_as_percent_of_their_mean_size": 7.5}, "rev-vdW-DF2 against r²SCAN+rVV10": {"on_each_member's_sign": {"agree": 3, "disagree": 1}, "on_each_pair's_order": {"agree": 6, "disagree": 0}, "mean_difference": 0.0775, "mean_absolute_difference_as_percent_of_the_mean_size": 13.3, "mean_absolute_difference_in_changes_between_members_as_percent_of_their_mean_size": 10.0}, "RPBE against r²SCAN+rVV10": {"on_each_member's_sign": {"agree": 3, "disagree": 1}, "on_each_pair's_order": {"agree": 6, "disagree": 0}, "mean_difference": 0.26, "mean_absolute_difference_as_percent_of_the_mean_size": 75.8, "mean_absolute_difference_in_changes_between_members_as_percent_of_their_mean_size": 56.9}, "CCSD(T) on a cluster against r²SCAN+rVV10": {"on_each_member's_sign": {"agree": 2, "disagree": 0}, "on_each_pair's_order": {"agree": 1, "disagree": 0}, "mean_difference": 0.085, "mean_absolute_difference_as_percent_of_the_mean_size": 18.7, "mean_absolute_difference_in_changes_between_members_as_percent_of_their_mean_size": 16.5}, "ωB97M-V on a cluster against r²SCAN+rVV10": {"on_each_member's_sign": {"agree": 2, "disagree": 0}, "on_each_pair's_order": {"agree": 1, "disagree": 0}, "mean_difference": 0.07, "mean_absolute_difference_as_percent_of_the_mean_size": 15.4, "mean_absolute_difference_in_changes_between_members_as_percent_of_their_mean_size": 8.8}}}]}